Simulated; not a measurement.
{"formula": "BaSr3Pd", "space_group": "Pmn2_1", "property": "one free layer's structure and bands, and the energy to peel it off the crystal", "method": {"name": "r²SCAN+rVV10", "program": "dft", "known_error": "In our tests its exfoliation energies lay within the wide scatter of measurements for three crystals and 35% under the one measurement for a fourth, and of gapless layers only graphene has been compared, whose work function it put 0.3 eV too low."}, "notes": ["The layer's values leave out spin–orbit coupling.", "The layer was relaxed with about 14 Å of vacuum between its images, keeping its symmetry, and wasn't tested for distortions or unstable vibrations. Its cell is converged to about 0.3% by its stress, with any steps made between relaxations in fixed cells.", "The space group and the ground state are the bulk crystal's, as are the sizes of the errors in the later notes, though their warnings about the method hold for the layer too."], "caution": "Some of these results are doubtful; see the notes after them.", "structure": {"free_layer": {"layer_group_in_its_standard_setting": "pm2_1n", "cell": {"a": 7.124, "b": 8.834, "gamma": 90.0}, "columns": ["element", "x", "y", "height_Å"], "atoms": [["Ba", 0.6159, 0.5, -2.581], ["Ba", 0.1159, 0.0, 2.581], ["Sr", 0.6387, 0.0, -2.332], ["Sr", 0.1282, 0.2471, -1.137], ["Sr", 0.1282, 0.7529, -1.137], ["Sr", 0.6282, 0.2529, 1.137], ["Sr", 0.6282, 0.7471, 1.137], ["Sr", 0.1387, 0.5, 2.332], ["Pd", 0.3806, 0.5, -0.072], ["Pd", 0.8806, 0.0, 0.072]], "relaxed_in": "r²SCAN+rVV10"}, "bulk_crystal": {"cell": {"a": 8.619, "b": 7.529, "c": 7.219}, "sites": [["Ba", "2a", 0, 0.167, 0], ["Sr", "2a", 0, 0.8229, 0.4869], ["Sr", "4b", 0.2489, 0.3405, 0.4915], ["Pd", "2a", 0, 0.5023, 0.2411]], "relaxed_in": "r²SCAN+rVV10", "starting_structure": "a calculated one from the Alexandria database"}}, "values": {"exfoliation_energy_meV_per_Å2": 45.1, "exfoliation_energy_meV_per_atom": 280, "layer_band_gap_eV": 0.0, "layer_work_function_eV": 2.47, "layer_magnetic_order": null, "layer_thickness_between_outermost_nuclei_Å": 5.16, "layer_strain_when_freed_percent": {"least": -1.3, "greatest": 2.5}, "layer_spacing_in_the_crystal_Å": 7.53, "shortest_contact_between_layers_Å": 4.37}, "ground_state": {"method": "r²SCAN+rVV10", "program": "dft", "energy_above_hull_meV_per_atom": 6, "magnetic_order": "ferromagnetic", "kind_of_order_is_decided_in_this_method": false}, "notes_on_the_results": {"notes": ["Those differ slightly, which adds to the error of any difference between the runs, and can by itself fail a check.", "The layer's bands touch or nearly do, so in this method any gap is under 0.05 eV.", "The crystal's moments died in the free layer, and its values are without them. But its runs passed through a lower state on the way, so it may well be magnetic, and no order is given.", "The shortest contact between the crystal's layers is Ba–Sr, which may be partly a chemical bond, unlike those in the van der Waals crystals of our tests.", "The remaining notes are on the crystal's structure and ground state.", "The magnetic order is undecided, since no order with opposed spins was tried. DFT often gives a metal weak moments that the real one lacks, so this one's may not be real."]}, "run_times": {"this_property": ["r²SCAN+rVV10 single point, 7 runs (10 atoms, 504 k-points, spin-polarised): 3.3 to 14 min each on 16 vCPUs (Intel Xeon), summing to 53 min.", "r²SCAN+rVV10 single point, 4 runs (10 atoms, 56 k-points, cell with vacuum): from 3.9 min to 34 min (spin-polarised) on 16 vCPUs (Intel Xeon), summing to 88 min.", "r²SCAN+rVV10 relaxation in a fixed cell, 10 runs (10 atoms, 56 k-points, cell with vacuum): from 57 s (3 steps) to 38 min (spin-polarised, 5 steps) on 16 vCPUs, summing to 2.9 h.", "r²SCAN+rVV10 single point with band energies (10 atoms, 56 k-points, bands at 66 k-points, cell with vacuum): 3.2 min on 16 vCPUs (Intel Xeon).", "Together these used 85 vCPU-hours."]}}